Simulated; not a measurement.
{"formula": "Li2TlGaO4", "space_group": "I-42m", "property": "electric field gradients and quadrupole couplings", "method": {"name": "r²SCAN", "program": "dft", "known_error": "In our tests on 74 crystals, 83 quadrupole couplings of various elements lay typically 10% from the measured ones, and within 25% four times in five, though small ones can be far off."}, "notes": ["The gradients are for atoms at rest. Vzz is the tensor's principal value of largest size. A coupling is the size of eQVzz/h, for the isotope's tabulated quadrupole moment Q (Stone, IAEA, INDC(NDS)-0833, 2021).", "Spin–orbit coupling is left out, which can move the gradients at and beside Tl. In our tests it moved some heavy elements' by next to nothing, and Bi's in Bi₂Se₃ by over half.", "We haven't compared a gradient at Tl with measurement, so the known error doesn't cover it.", "The remaining notes are on the crystal's structure and ground state.", "The gap in r²SCAN is typically 20 to 30% too narrow, by our tests."], "caution": "Some of these results are doubtful; see the notes after them.", "structure": {"cell": {"a": 4.724, "c": 8.522}, "sites": [["Li", "4d", 0, 0.5, 0.25], ["Tl", "2a", 0, 0, 0], ["Ga", "2b", 0, 0, 0.5], ["O", "8i", 0.2222, 0.2222, 0.3698]], "relaxed_in": "r²SCAN", "starting_structure": "a calculated one from the Alexandria database"}, "values": {"sites": {"Li": {"Vzz_1e21_V_per_m2": 0.08, "asymmetry": 0.0, "isotope": "7Li", "quadrupole_coupling_size_MHz": 0.077, "highest_NQR_line_MHz": 0.039}, "Tl": {"Vzz_1e21_V_per_m2": 18.9, "asymmetry": 0.0}, "Ga": {"Vzz_1e21_V_per_m2": 0.37, "asymmetry": 0.0, "Vzz_axis": "along c", "isotope": "69Ga", "quadrupole_coupling_size_MHz": 1.53, "highest_NQR_line_MHz": 0.763}, "O": {"Vzz_1e21_V_per_m2": 8.22, "asymmetry": 0.92, "isotope": "17O", "quadrupole_coupling_size_MHz": 5.09, "highest_NQR_line_MHz": 1.36}}}, "ground_state": {"method": "r²SCAN", "program": "dft", "energy_above_hull_meV_per_atom": 23, "magnetic_order": "none"}, "notes_on_the_results": {"notes": ["By Löwdin's projections, Ga's p orbital along the axis of Vzz holds 0.43 electrons, and the two across it 0.45 each on average. These counts move charge from anions to cations, so they compare only between sites with like neighbours, and to about 0.03 electron. In our tests an imbalance of under 0.2 electron followed the gradient poorly.", "Where the asymmetry is near 1, Vzz's sign and axis say little."]}, "run_times": {"this_property": ["r²SCAN single point with electric field gradients (8 atoms, 432 k-points): 14 s on 4 vCPUs (Intel Xeon).", "r²SCAN single point (8 atoms, 432 k-points): 15 s on 4 vCPUs (Intel Xeon).", "Together these used 1.9 vCPU-minutes."]}}